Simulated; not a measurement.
{"formula": "NaCu2UI8", "space_group": "P-1", "property": "magnetic ordering temperature, exchange couplings and magnons", "method": {"name": "r²SCAN+U (U = 1 eV on uranium) fit to collinear orders' energies, with a classical Monte Carlo", "program": "The DFT code and UppASD 6.0.2", "known_error": "Our tests had too few crystals with such spins to give its error."}, "notes": ["The couplings are from the energies of collinear orders, with the relaxed crystal held. 12 runs were made, in cells of up to 24 atoms. The k-meshes have 24 to 27 points.", "The Curie–Weiss temperature is much rougher than an ordering temperature, and can have the wrong sign where couplings compete.", "With the same couplings, quantum spins S would have mean-field and Curie–Weiss temperatures (S + 1)/S times as large as these classical ones.", "With a U the couplings and magnons may still be too strong. Classical spins order too low, which can hide that in the temperature.", "The remaining notes are on the crystal's structure and ground state.", "r²SCAN binds monovalent Cu in halides too weakly against divalent Cu and the metal, by 0.3 to 0.5 eV for each Cu atom in our tests against measurement. So it makes the real CuCl, CuBr and CuI unstable, and halides with less Cu too stable.", "The ground state's moments on uranium are the spins alone, without the orbital moments that spin–orbit coupling brings. The real moments on uranium, and their order, may be quite different, or they may vanish.", "The ground state's band edges weren't searched for again with spin–orbit coupling, so its gap with that may be too wide. The ground state's two gaps alone don't show whether spin–orbit coupling has inverted the bands.", "In our tests on UO₂, CeO₂ and CeF₃, the gap in r²SCAN+U was about 1 to 3 eV too narrow (against the measured gaps in Chen and Kaltsoyannis, J. Phys. Chem. C 126, 11426, 2022; Lukens et al., Chemical Science, 2023; and Itoh et al., Journal of Luminescence, 2009).", "r²SCAN+U can choose the wrong magnetic order, or give one to a crystal that really has none."], "caution": "Some of these results are doubtful; see the notes after them.", "structure": {"cell": {"a": 7.465, "b": 7.67, "c": 8.92, "alpha": 69.2, "beta": 90.05, "gamma": 82.03}, "sites": [["Na", "1a", 0, 0, 0], ["Cu", "2i", 0.4652, 0.3826, 0.1414], ["U", "1b", 0, 0, 0.5], ["I", "2i", 0.1273, 0.2367, 0.6665], ["I", "2i", 0.1394, 0.2569, 0.1838], ["I", "2i", 0.3644, 0.7459, 0.5747], ["I", "2i", 0.3957, 0.7411, 0.069]], "relaxed_in": "r²SCAN+U (U = 1 eV on uranium)", "starting_structure": "a calculated one from the Alexandria database"}, "values": {"neel_temperature_K": null}, "ground_state": {"method": "r²SCAN+U", "program": "dft", "energy_above_hull_meV_per_atom": 35, "magnetic_order": "antiferromagnetic"}, "notes_on_the_results": {"notes": ["The fit is too poor for any of the figures below to be given as a value. Such a misfit comes from couplings of more than two spins, from orbitals that are filled differently in different orders, or from longer couplings than could be fitted.", "They are fitted to E = −Σ J e·e over pairs of unit vectors, so a positive J favours parallel spins. There are 3 couplings, out to 8.9 Å, which take in those of longer bonds. Of the couplings, 2 are too small to tell from none, and taken as none. The fit misses the energies by 39 meV per spin, where those energies span 110 meV per spin. The spins are U 1.0 μB, as their shares of the net moment when all are parallel. Spin–orbit coupling is left out, and the functional describes the f moments of U badly, so what follows may be far from the truth.", "The chief couplings in meV, each with the first atom's number of such neighbours: U–U +13.9 (2 at 7.47 Å).", "All of one atom's couplings add up to: U +27.7 meV.", "In the model this order is stable against every small turn, so no spiral, canting or other order lies lower.", "In a classical Monte Carlo (UppASD) it orders at 2.2 K, against 107 K in mean field. Its couplings of over a twentieth of the strongest join the spins only into chains. The Monte Carlo's figure then rests on what little holds the order together, and on the shape of the sample that was simulated, so it isn't given as a value. Whether and where the real crystal orders would also depend on quantum fluctuations and on the anisotropy, which is left out. The Curie–Weiss temperature is +107 K for these classical spins.", "Magnons, by UppASD's linear spin-wave theory without anisotropy: their band is 111 meV wide, and a softer mode lies below the long waves, so no speed is given for them."]}, "run_times": {"this_property": ["r²SCAN+U single point, 12 runs (24 atoms, spin-polarised): from 6.0 min (24 k-points) to 29 min (3×3×3 k-mesh) on 16 vCPUs (Intel Xeon), summing to 2.7 h.", "r²SCAN+U single point, with its SCF unconverged, 3 runs (24 atoms, spin-polarised): from 4.4 min to 13 min (both of those: 24 k-points) on 16 vCPUs (Intel Xeon), summing to 28 min.", "UppASD, classical Heisenberg Monte Carlo temperature scan with the model's ground state and spin waves (2 spins and 2 couplings per cell, supercells of some thousands of spins): 51 s on 16 vCPUs (AMD EPYC).", "Together these used 51 vCPU-hours."]}}